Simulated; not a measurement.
{"formula": "KInGe2O6", "space_group": "C2/c", "property": "electronic permittivity and Born charges", "method": {"name": "HSE06 perturbation theory, with the ions held, on the structure from r²SCAN", "program": "dft", "known_error": "In our tests of HSE06 on 19 crystals without moments, the electronic permittivity was typically 2% from the measured one, and at worst 35% too low."}, "notes": ["The indices and the reflectance, at normal incidence, hold well below the gap and above the vibrations, and the polarisability is by Clausius and Mossotti's relation. A single permittivity is a mean over directions, and the single index and the reflectance follow from the mean electronic permittivity. The principal indices are listed lowest first, and the birefringence is their spread.", "Tensors have x along a and y in the plane of a and b, and a Born tensor is that of the atom at its site's listed position, with a row for each direction of the field. An element's sites are numbered in the structure's order.", "The structure's stability wasn't tested in HSE06.", "The remaining notes are on the crystal's structure and ground state.", "The gap in r²SCAN is typically 20 to 30% too narrow, by our tests."], "values": {"electronic_permittivity": 3.14, "refractive_index": 1.77, "principal_refractive_indices": [1.754, 1.779, 1.782], "birefringence": 0.028, "reflectance_below_the_gap": 0.078, "electronic_polarisability_Å3_per_formula_unit": 13.3, "electronic_permittivity_tensor": [[3.12, 0, 0.05], [0, 3.17, 0], [0.05, 0, 3.13]], "born_charges_e": [{"site": "K", "mean": 1.19, "tensor": [[1.2, 0, 0.02], [0, 1.18, 0], [0.03, 0, 1.18]]}, {"site": "In", "mean": 3.48, "tensor": [[3.62, 0, 0.17], [0, 3.6, 0], [0.12, 0, 3.24]]}, {"site": "Ge", "mean": 3.41, "tensor": [[3.15, -0.56, 0], [-0.01, 3.41, -0.06], [0.01, 0.08, 3.67]]}, {"site": "O1", "mean": -1.97, "tensor": [[-2.34, 0.41, -0.27], [0.26, -1.66, -0.25], [-0.26, -0.2, -1.9]]}, {"site": "O2", "mean": -1.91, "tensor": [[-1.46, -0.23, 0.31], [-0.2, -1.73, 0.73], [0.27, 0.8, -2.53]]}, {"site": "O3", "mean": -1.87, "tensor": [[-1.75, 0.77, -0.13], [0.65, -2.41, 0.09], [-0.11, 0.09, -1.45]]}]}, "structure": {"cell": {"a": 10.346, "b": 9.529, "c": 5.636, "beta": 105.03}, "sites": [["K", "4e", 0, 0.1886, 0.25], ["In", "4e", 0, 0.6029, 0.25], ["Ge", "8f", 0.2148, 0.0893, 0.7892], ["O", "8f", 0.1103, 0.4284, 0.1302], ["O", "8f", 0.1493, 0.016, 0.0225], ["O", "8f", 0.1515, 0.2551, 0.7145]], "relaxed_in": "r²SCAN", "starting_structure": "a calculated one from the Materials Project"}, "ground_state": {"method": "r²SCAN", "program": "dft", "energy_above_hull_meV_per_atom": 0, "magnetic_order": "none"}, "run_times": {"this_property": ["HSE06 single point (20 atoms, 12 k-points): 28 s on 16 vCPUs (Intel Xeon).", "HSE06 DFPT permittivity and Born charges with their ground state (20 atoms, 12 k-points, further k-points of its own for the field's response): 2.8 min on 16 vCPUs (Intel Xeon).", "Together these used 53 vCPU-minutes."]}}